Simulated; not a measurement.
{"property": "core-level binding energies and their shifts (XPS)", "surface": "Ru(0001), with a full layer of H in fcc hollows", "species": "GaEt3 (triethylgallium), adsorbed whole. No atom of it is within bonding distance of the surface, and it has no ordinary hydrogen bond.", "structure_from": "r²SCAN+rVV10 in our DFT code relaxed it, after a search with a learned potential. It's the lowest structure found in which the adsorbate stays whole, and its reactions, which may lead lower, weren't searched for. In that functional it lies at -0.85 eV from the clean slab and the free adsorbate.", "series": ["Core levels after adsorption of compounds of Ga on Ru(0001), with a full layer of H in fcc hollows, changing the ligands", "Core levels after adsorption of GaEt3 on Ru(0001), changing how the surface is ended"], "slab": "The slab was cut from the bulk crystal, with 4 atomic layers. The lowest 2 are held at the bulk's places. Here its cell has 64 Ru, 31 H, Ga and 6 C in all, on 1.01 nm², which makes 0.99 of the added species per nm².", "definition": "A binding energy is the energy that takes one electron out of that atom's core shell, with the other electrons relaxed and the nuclei held, as in the main line of an X-ray photoelectron spectrum (XPS). It counts from the Fermi level. For a shift from a gas, the clean face's work function is added. A shift is this line less the other, so that a positive one is a higher binding energy. Its initial-state part is the change in the depth of the shell's Kohn–Sham level without a hole, and its final-state part is the rest, which is negative where the hole is better screened. Satellites, multiplets and vibrations are left out.", "method": "Plane-wave PAW DFT in VASP 6.6.1, in r²SCAN, RPBE and PBEsol, all on that one structure, with a cutoff of 450 eV, real-space projectors, Gaussian smearing of 0.15 eV, a shifted 3×3 mesh, and the Coulomb kernel cut off across the vacuum. The PAW files are Ru, H, Ga_d and C. Each energy is the difference of two self-consistent total energies, with and without the hole (ΔSCF). The hole is spherical and has no spin, and the rest of the core is frozen. The runs have no spin. The electron goes to the Fermi level. Our own classical correction, for a charge and its mirror image with the calculated dipole, takes out the repulsion of the hole's periodic images. Charges are Bader's, from critic2, and count the hole's own. They're only a rough guide to a shift, since a hole makes its atom's basin swell, and the border between two atoms of one element moves easily. So a species' gain of Bader electrons overstates what the hole draws from the slab, most of all where its atom is bonded to the surface. A bond here is a distance within about 0.4 Å of the sum of two covalent radii.", "scale": "The calculation gives only differences, so each functional is made to match one measured line of each element, which no shift depends on: Ga 2p3/2 at 1116.4 eV from the Fermi level in gallium (as given by the X-Ray Data Booklet); C 1s at 290.84 eV in CH4 gas (as given by Wang and Chong, 2025); Ru 3d5/2 at 280 eV from the Fermi level in ruthenium (as given by the X-Ray Data Booklet).", "known_errors": "Our lab check was on faces of metals, clean and with atoms or small molecules. r²SCAN missed 19 measured shifts of the substrate's own top atoms by 0.07 eV on average, or 20% of their mean size (RPBE by 0.06 eV and PBEsol by 0.06 eV), and by 0.1 at most, and had the right sign in 15 of the 15 of 0.2 eV or more. It missed 34 binding energies by 0.20 eV on average, or 0.05% (RPBE by 0.26 eV and PBEsol by 0.27 eV), and by 0.7 at most. In a change of those from one species or surface to another it missed by 0.29 eV, or 23% of the changes' mean size. That met our own marks. It had no case like this one, with such a species on this sort of substrate, so these values' errors may be larger. The scale of Ga is set in a metallic crystal, and carries over to other materials less well. On such scales r²SCAN's binding energies of gases were off from measurements by -0.1 to +0.1 eV for Sn, -1.2 to -0.3 eV for Ti, -1.1 to -0.3 eV for Cr, +0.3 to +0.4 eV for Fe and +0.2 to +0.9 eV for Co (at most 0.3%), and no other element was tested. A distance between such a line and another element's has that error too, and shifts between like compounds should be surer. On the molecules by which we chose the PAW files, r²SCAN's shifts differed on average from those of all-electron PySCF, whose whole core relaxes, by 0.04 eV for Ga (2%; 4 molecules; 0.29 eV in the final-state part alone), 0.05 eV for C (1%; 10 molecules; 0.03 eV in the final-state part alone) and 0.34 eV for Ru (5%; 3 molecules; 0.07 eV in the final-state part alone). In tests on Al, Cu or Ru, a line moved by 0.02 eV on average and 0.07 at most with the holes twice as far apart, at the same coverage (6 holes, in PBEsol); by 0.01 eV on average and 0.02 at most with a finer k-mesh (6 holes, in PBEsol); by 0.04 eV on average and 0.14 at most with a cutoff of 600 eV and exact projectors (6 holes, in r²SCAN). At the top of a tall species the holes' distance moved one by 0.11 eV. No thicker slab of a metal was tested. No shift of a surface species from a free molecule was checked against measurements, and such a one also has the error of the face's vacuum level. The lines are for this coverage, and include the field of the species in the other cells. In three PBEsol tests outside metals, a quarter of the coverage moved a line by 0.14 to 0.37 eV, or 14 to 27% of the species' change to the vacuum level. A line also depends on its structure: bonds 0.02 Å shorter moved one molecule's Hf 4f by 0.22 eV.", "substrate": {"about": "Its own lines are of a hole in a supercell of 96 atoms of the bulk crystal, at the slab's calculated lattice. The scales' crystals have lattices of their own, so even a pure metal's line can differ a little from the one that sets its scale.", "binding_energy_eV": {"Ru 3d5/2": {"r²SCAN": 279.99, "RPBE": 280.0, "PBEsol": 279.99}}, "clean_face's_work_function_eV": {"r²SCAN": 5.0, "RPBE": 4.84, "PBEsol": 5.03}, "work_function_with_the_species_in_r²SCAN_eV": 4.92}, "lines": [{"line": "Ga 2p3/2", "atom": "Ga1", "which_is": "Ga in GaEt3 (which has no bond to the surface), bonded to 3 C", "atoms_like_it_with_itself": 1, "bond_lengths_ang": {"C": [1.98, 1.98, 1.98]}, "height_over_the_clean_face's_outermost_heavy_atom_ang": 3.7, "doubt": "The hole draws much of an electron from the slab, although its species has no bond to the surface. That state may be weak in a spectrum, whose main line would then lie higher.", "binding_energy_eV": {"r²SCAN": 1116.21, "RPBE": 1116.16, "PBEsol": 1116.06}, "shifts": [{"from": "free GaEt3's Ga bonded to 3 C", "eV": {"r²SCAN": -1.55, "RPBE": -1.61, "PBEsol": -1.58}, "initial-state_part_in_r²SCAN_eV": 0.06, "final-state_part_in_r²SCAN_eV": -1.61}], "in_r²SCAN": {"bader_charge_without_and_with_the_hole_e": [1.2, 1.32], "species'_gain_of_bader_electrons_with_the_hole": 0.44, "correction_for_the_hole's_images_already_included_eV": -0.13}}, {"line": "C 1s", "atom": "C2", "which_is": "C in GaEt3 (which has no bond to the surface), bonded to 2 H, C and Ga", "atoms_like_it_with_itself": 3, "bond_lengths_ang": {"H": [1.1, 1.1], "C": [1.53], "Ga": [1.98]}, "height_over_the_clean_face's_outermost_heavy_atom_ang": 3.9, "binding_energy_eV": {"r²SCAN": 283.08, "RPBE": 283.15, "PBEsol": 283.17}, "shifts": [{"from": "free GaEt3's C bonded to 2 H, C and Ga", "eV": {"r²SCAN": -1.4, "RPBE": -1.45, "PBEsol": -1.41}, "initial-state_part_in_r²SCAN_eV": 0.06, "final-state_part_in_r²SCAN_eV": -1.46}], "in_r²SCAN": {"bader_charge_without_and_with_the_hole_e": [-0.36, -1.15], "species'_gain_of_bader_electrons_with_the_hole": 0.23, "correction_for_the_hole's_images_already_included_eV": -0.24}}, {"line": "C 1s", "atom": "C3", "which_is": "C in GaEt3 (which has no bond to the surface), bonded to 3 H and C", "atoms_like_it_with_itself": 3, "bond_lengths_ang": {"H": [1.09, 1.1, 1.1], "C": [1.53]}, "height_over_the_clean_face's_outermost_heavy_atom_ang": 3.9, "binding_energy_eV": {"r²SCAN": 283.88, "RPBE": 283.94, "PBEsol": 283.87}, "shifts": [{"from": "free GaEt3's C bonded to 3 H and C", "eV": {"r²SCAN": -1.44, "RPBE": -1.49, "PBEsol": -1.45}, "initial-state_part_in_r²SCAN_eV": 0.08, "final-state_part_in_r²SCAN_eV": -1.52}], "in_r²SCAN": {"bader_charge_without_and_with_the_hole_e": [0.09, -1.08], "species'_gain_of_bader_electrons_with_the_hole": 0.21, "correction_for_the_hole's_images_already_included_eV": -0.25}}], "agreement_of_the_functionals": {"shifts_whose_sign_they_agree_on": 3, "shifts_whose_sign_they_disagree_on": 0, "their_mean_span": "0.06 eV, or 4% of the shifts' mean size"}, "structure": {"about": "In Å, with z along the outward normal. The atoms with lines are numbered, and the rest of the species and the slab's nearest atoms follow.", "cell_ang": [[10.788, 0.0, 0.0], [-5.394, 9.343, 0.0], [0.0, 0.0, 22.0]], "atoms": ["Ga1 0.00 0.00 0.00", "C2 0.68 -1.85 0.14", "C3 2.20 -1.98 0.14", "C -2.82 -0.91 0.13", "C -1.94 0.34 0.14", "H -3.89 -0.68 0.18", "H -2.66 -1.51 -0.77", "H -2.58 -1.57 0.98", "H -2.08 0.89 1.08", "H -2.25 1.04 -0.64", "H 2.65 -1.45 0.98", "H 2.53 -3.02 0.19", "H 2.64 -1.55 -0.77", "H 0.23 -2.47 -0.64", "H 0.27 -2.24 1.08", "C 0.62 2.90 0.14", "C 1.27 1.51 0.14", "H 0.02 3.06 -0.77", "H -0.07 3.02 0.98", "H 1.35 3.71 0.19", "H 1.81 1.35 1.08", "H 2.03 1.43 -0.64", "H -2.71 0.00 -2.74", "H 1.34 -2.35 -2.74", "H 1.35 2.34 -2.74", "H -1.35 -2.35 -2.73", "H 2.70 0.00 -2.73", "H -1.36 2.33 -2.73", "H 0.00 4.68 -2.72", "H 4.05 -2.35 -2.72", "H -4.06 -2.35 -2.72", "H -0.01 0.00 -2.70", "Ru -0.01 3.11 -3.76", "Ru 2.69 -1.56 -3.76", "Ru -2.71 -1.56 -3.76", "H -4.05 2.33 -2.72", "H 4.04 2.33 -2.72", "H -0.01 -4.67 -2.72", "Ru -1.35 0.77 -3.75", "Ru -0.01 -1.56 -3.75", "Ru 1.34 0.77 -3.75", "H -2.71 -4.68 -2.71", "H -5.40 -0.01 -2.71", "H -2.70 4.67 -2.71"]}, "run_times": ["the ground state of a slab in VASP, in PBEsol and then RPBE and then r²SCAN (102 atoms): 1,712 s on 16 vCPUs (Intel Xeon).", "a core hole of a slab in VASP, in PBEsol and then RPBE and then r²SCAN, 3 runs (102 atoms): 1,379 to 1,857 s each on 16 vCPUs (AMD EPYC, Intel Xeon)."]}